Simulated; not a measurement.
{"material": "amorphous SiO₂/largely crystalline HfO₂ with an oxide layer of 75% Tl and 25% Ti", "family": "dipole layers between amorphous silica and largely crystalline hafnia", "design": {"dopant": "Tl", "codopant": "Ti", "share": 25}, "added_cations_1e14_per_cm2": {"Ti": 1.81, "Tl": 5.44}, "method": "Learned potentials made this structure. NEP89 quenched the two films, and PET-MAD relaxed them, and then, with every mass set to 25 u, melted the middle of the stack at 5000 K, held it at 3200 K for 4.5 ps, cooled it to 1400 K in 9 ps and then to 100 K, and relaxed it. r²SCAN at 500 eV (PAW, Γ point, dipole correction) then relaxed it for up to 12 steps, towards 0.12 eV/Å. Atoms tagged 0 stayed where the potentials put them, and those tagged 2 moved as one body. The undoped stacks' and crystalline oxides' values were calculated beforehand in the DFT code, with the same PAW files. A threshold shift is the vacuum step of a blank, which is the same stack with a layer of HfO₂, less this stack's.", "check_against_measurements": "This method missed its check: for six elements, differences between mean shifts were 0.32 V off, where 0.25 was allowed and predicting no change gives 0.44. That supports a large change's direction, and not its size. The other quantities are unchecked. Measured with Ti alone, in other stacks: about +0.25 V for 1 nm of its oxide (Maeng et al., Applied Physics Letters 96, 082905, 2010). No measured shift was compared for Tl.", "limits": "There is no silicon channel, gate metal or fixed charge, and the layer was put at the interface by hand. The potentials have no explicit long-range electrostatics. PET-MAD's energies favour large dipoles more than r²SCAN's do, so it probably exaggerates differences between layers. The slab's free faces can set its gap. The melt's height is fixed by an assumed volume for each oxide, which the added thickness mostly repeats.", "note": "This is one small glass. Its step scatters from glass to glass by 0.6 to 1.2 V, depending on the layer, so only the mean of many is a prediction. A state's shares are as the DFT code divides it among the atoms, and another division would give other shares.", "zero_of_the_shifts": "The blank only adds HfO₂ to HfO₂, which should shift nothing, yet its vacuum step lies 0.26 ± 0.05 V from that of the stack with no layer, for an unknown cause. So the zero of these shifts is unsure by about that much, and those from the blank were mostly more negative than the measured ones.", "threshold_shift_of_all_cells_V": {"mean": -0.962, "standard_error": 0.072, "cells": 125, "mean_from_the_stack_with_no_layer": -0.69}, "r2SCAN": {"vacuum_step_hafnia_less_silica_eV": 1.186, "slab_gap_eV": 2.429, "highest_filled_state_shares": {"O": 0.64, "Si": 0.0, "Hf": 0.04, "Tl": 0.31, "Ti": 0.0}, "lowest_empty_state_shares": {"O": 0.63, "Si": 0.36, "Hf": 0.0, "Tl": 0.0, "Ti": 0.0}, "threshold_shift_V": -2.794, "largest_force_left_eV_per_angstrom": 0.073, "dopants": {"Ti": {"effective_coordination_number": 3.98, "oxygen_bond_angstrom": 1.845, "share_of_its_oxygens_on_Si": 0.25, "share_of_its_oxygens_on_Hf": 0.75}, "Tl": {"effective_coordination_number": 3.09, "oxygen_bond_angstrom": 2.634, "share_of_its_oxygens_on_Si": 0.39, "share_of_its_oxygens_on_Hf": 0.61}}, "Si_O_Si_bridges": 45, "oxygens_on_one_Si": 5, "O_O_bonds": 0}, "structure_from_the_learned_potentials": {"cell_angstrom": [10.5, 10.5, 29.0], "elements": "O O O Si O Si O Si O O O Si Si O Si O Si O O Si O O O Si Si O O O Si Si O Si O Si O Si O Si O Si O O Si O Si O O O O Si O O O O O O O O O O Si O Si O Si O O O O O Si O Hf Hf O Hf O O O O O O Hf O Hf Hf O Hf O Hf O O O O O Hf Hf Hf O O Hf O Hf O O O O Hf Hf O O O Hf O O O Hf O O Hf O O O Hf O O O O O O Hf O Hf O O O Hf O O Hf O O Hf O O Tl Tl O O Tl Ti Tl Tl O Ti Tl O O O", "tags": "111010011010001111101001000000111001010101100100101101010011110010001110222112122122121111221112111212121121212122121122212221212111212212121221111111111111111", "positions_angstrom": [[2.768, 5.579, 9.869], [3.426, 0.941, 12.188], [4.316, 0.558, 9.767], [3.048, 6.274, 8.474], [3.61, 5.995, 12.296], [3.704, 4.766, 6.008], [3.866, 1.414, 7.519], [4.124, 10.064, 12.8], [0.242, 9.198, 12.215], [5.513, 8.206, 5.394], [6.0, 4.775, 12.317], [8.765, 9.824, 6.326], [5.03, 0.634, 8.336], [2.208, 0.648, 5.57], [1.66, 8.781, 11.503], [5.565, 9.846, 11.983], [5.564, 8.039, 8.523], [8.069, 8.722, 11.627], [8.37, 1.486, 9.842], [8.962, 6.721, 6.518], [5.094, 6.164, 14.4], [8.94, 5.704, 7.797], [10.147, 10.12, 5.482], [2.264, 5.807, 11.407], [7.987, 1.631, 8.313], [7.657, 6.452, 5.547], [0.04, 3.918, 8.954], [5.44, 9.821, 7.444], [5.764, 9.775, 5.837], [8.961, 4.293, 8.594], [2.998, 8.946, 12.374], [6.461, 8.638, 11.437], [0.574, 1.342, 9.057], [3.611, 1.467, 5.918], [2.461, 5.691, 5.405], [5.134, 6.05, 12.803], [8.666, 0.412, 7.516], [8.76, 1.966, 11.309], [1.766, 6.825, 7.652], [0.684, 10.235, 9.116], [6.324, 6.992, 7.591], [8.162, 4.426, 9.944], [3.707, 1.738, 10.807], [6.371, 1.542, 8.386], [6.106, 6.777, 5.986], [8.996, 0.564, 12.096], [8.414, 3.063, 7.664], [5.112, 5.533, 5.582], [1.828, 9.659, 10.124], [1.471, 6.856, 6.043], [6.283, 8.654, 9.764], [9.81, 9.647, 9.821], [4.819, 0.511, 5.242], [1.296, 4.72, 12.001], [8.879, 8.308, 6.922], [4.972, 2.719, 11.096], [3.632, 4.993, 7.629], [3.628, 3.132, 5.596], [1.466, 7.218, 11.237], [10.26, 2.637, 11.237], [9.399, 9.651, 11.419], [5.928, 7.268, 12.05], [1.202, 9.896, 5.988], [1.726, 8.403, 5.509], [6.016, 3.166, 12.276], [1.096, 9.805, 7.593], [4.09, 7.516, 8.672], [7.354, 10.024, 5.51], [7.58, 2.743, 12.062], [2.361, 2.568, 10.316], [0.742, 2.738, 9.892], [10.402, 6.494, 5.776], [4.104, 9.5, 23.324], [9.361, 9.495, 23.336], [5.251, 0.747, 23.758], [2.807, 9.406, 19.552], [4.749, 6.047, 18.138], [0.324, 2.495, 21.94], [1.733, 2.814, 17.985], [5.576, 5.999, 21.939], [5.247, 4.25, 23.754], [9.634, 9.143, 17.908], [4.1, 5.996, 23.324], [8.107, 2.495, 21.753], [5.954, 0.802, 18.29], [1.442, 0.747, 22.222], [6.907, 7.591, 19.958], [0.358, 7.7, 18.462], [9.414, 3.188, 17.778], [8.334, 5.95, 19.605], [0.327, 9.497, 21.941], [8.102, 5.999, 21.753], [9.444, 0.839, 19.507], [7.014, 2.556, 18.161], [5.509, 4.082, 16.322], [1.436, 7.746, 22.218], [5.649, 4.127, 18.49], [2.848, 2.595, 19.592], [7.7, 5.919, 15.252], [2.81, 0.752, 23.697], [0.522, 4.348, 18.346], [0.004, 7.741, 23.752], [3.152, 6.015, 19.612], [5.246, 7.747, 23.755], [4.156, 4.269, 19.86], [6.915, 0.77, 20.108], [8.065, 0.747, 23.715], [5.583, 8.008, 18.494], [4.101, 2.496, 23.326], [2.062, 0.744, 20.037], [2.85, 5.994, 21.735], [0.231, 4.657, 15.99], [1.438, 4.245, 22.219], [2.855, 9.508, 21.736], [1.68, 4.317, 20.097], [5.582, 9.5, 21.945], [8.458, 2.567, 19.601], [5.895, 7.746, 16.505], [2.807, 4.248, 23.692], [9.358, 2.493, 23.336], [0.322, 5.994, 21.936], [6.937, 4.296, 20.109], [8.061, 7.748, 23.71], [6.692, 4.248, 22.235], [0.004, 4.244, 23.754], [7.255, 5.404, 17.802], [2.854, 2.495, 21.736], [1.844, 8.998, 17.887], [2.808, 7.749, 23.687], [9.456, 7.697, 19.968], [8.495, 9.551, 19.553], [9.559, 4.317, 19.943], [9.356, 5.993, 23.335], [7.03, 9.542, 18.141], [8.06, 4.246, 23.709], [8.11, 9.505, 21.754], [8.812, 4.594, 16.362], [0.008, 0.744, 23.756], [4.106, 7.792, 19.882], [6.696, 0.748, 22.239], [5.954, 1.04, 16.234], [5.581, 2.497, 21.946], [6.691, 7.748, 22.236], [9.683, 6.042, 17.954], [5.576, 2.575, 13.717], [2.162, 6.181, 15.492], [7.187, 9.436, 15.236], [4.486, 9.842, 18.467], [1.799, 6.031, 18.078], [1.113, 3.09, 13.715], [6.093, 6.026, 15.979], [3.203, 0.494, 16.01], [9.003, 5.499, 11.881], [8.0, 3.059, 15.295], [6.283, 2.64, 15.42], [10.493, 0.812, 16.983], [1.609, 7.727, 20.12], [4.432, 9.997, 14.332], [4.492, 2.196, 18.52]]}, "structure_after_r2SCAN": {"cell_angstrom": [10.5, 10.5, 29.0], "elements": "O O O Si O Si O Si O O O Si Si O Si O Si O O Si O O O Si Si O O O Si Si O Si O Si O Si O Si O Si O O Si O Si O O O O Si O O O O O O O O O O Si O Si O Si O O O O O Si O Hf Hf O Hf O O O O O O Hf O Hf Hf O Hf O Hf O O O O O Hf Hf Hf O O Hf O Hf O O O O Hf Hf O O O Hf O O O Hf O O Hf O O O Hf O O O O O O Hf O Hf O O O Hf O O Hf O O Hf O O Tl Tl O O Tl Ti Tl Tl O Ti Tl O O O", "tags": "111010011010001111101001000000111001010101100100101101010011110010001110222112122122121111221112111212121121212122121122212221212111212212121221111111111111111", "positions_angstrom": [[2.758, 5.584, 9.86], [3.473, 1.012, 12.189], [4.327, 0.611, 9.771], [3.048, 6.274, 8.474], [3.628, 6.0, 12.265], [3.704, 4.766, 6.008], [3.866, 1.414, 7.519], [4.176, 10.143, 12.789], [0.284, 9.249, 12.205], [5.513, 8.206, 5.394], [6.05, 4.882, 12.265], [8.765, 9.824, 6.326], [5.03, 0.634, 8.336], [2.208, 0.648, 5.57], [1.71, 8.837, 11.503], [5.604, 9.922, 11.938], [5.566, 8.034, 8.53], [8.099, 8.757, 11.577], [8.383, 1.495, 9.835], [8.962, 6.721, 6.518], [5.126, 6.395, 14.324], [8.94, 5.704, 7.797], [10.147, 10.12, 5.482], [2.265, 5.839, 11.402], [7.987, 1.631, 8.313], [7.657, 6.452, 5.547], [0.04, 3.918, 8.954], [5.44, 9.821, 7.444], [5.764, 9.775, 5.837], [8.961, 4.293, 8.594], [3.043, 9.022, 12.379], [6.49, 8.706, 11.395], [0.618, 1.373, 9.04], [3.611, 1.467, 5.918], [2.461, 5.691, 5.405], [5.156, 6.142, 12.751], [8.666, 0.412, 7.516], [8.776, 1.998, 11.302], [1.766, 6.825, 7.652], [0.719, 10.271, 9.119], [6.324, 6.992, 7.591], [8.157, 4.447, 9.934], [3.736, 1.808, 10.811], [6.371, 1.542, 8.386], [6.106, 6.777, 5.986], [9.002, 0.592, 12.084], [8.414, 3.063, 7.664], [5.112, 5.533, 5.582], [1.874, 9.704, 10.115], [1.471, 6.856, 6.043], [6.304, 8.718, 9.717], [9.849, 9.684, 9.818], [4.819, 0.511, 5.242], [1.264, 4.779, 11.979], [8.879, 8.308, 6.922], [4.997, 2.799, 11.078], [3.632, 4.993, 7.629], [3.628, 3.132, 5.596], [1.53, 7.283, 11.212], [10.272, 2.65, 11.226], [9.432, 9.69, 11.415], [5.902, 7.333, 11.914], [1.202, 9.896, 5.988], [1.726, 8.403, 5.509], [6.045, 3.269, 12.25], [1.096, 9.805, 7.593], [4.09, 7.516, 8.672], [7.354, 10.024, 5.51], [7.589, 2.783, 12.028], [2.384, 2.612, 10.309], [0.761, 2.762, 9.909], [10.402, 6.494, 5.776], [4.305, 9.929, 23.155], [9.562, 9.924, 23.167], [5.452, 1.176, 23.589], [2.987, 9.827, 19.387], [4.931, 6.444, 17.994], [0.526, 2.924, 21.77], [1.92, 3.249, 17.794], [5.778, 6.428, 21.77], [5.448, 4.679, 23.584], [9.81, 9.568, 17.752], [4.301, 6.426, 23.154], [8.308, 2.925, 21.584], [6.14, 1.202, 18.147], [1.643, 1.176, 22.052], [7.093, 8.002, 19.791], [0.534, 8.124, 18.291], [9.587, 3.64, 17.591], [8.52, 6.379, 19.446], [0.529, 9.926, 21.772], [8.303, 6.428, 21.583], [9.624, 1.278, 19.298], [7.192, 2.967, 17.976], [5.645, 4.448, 16.217], [1.638, 8.175, 22.048], [5.816, 4.522, 18.364], [3.02, 3.015, 19.426], [7.794, 6.324, 15.081], [3.012, 1.181, 23.528], [0.715, 4.776, 18.171], [0.205, 8.171, 23.582], [3.338, 6.435, 19.45], [5.448, 8.177, 23.586], [4.328, 4.684, 19.718], [7.123, 1.198, 19.939], [8.266, 1.177, 23.546], [5.762, 8.428, 18.334], [4.303, 2.926, 23.157], [2.248, 1.168, 19.86], [3.051, 6.423, 21.566], [0.381, 5.116, 15.75], [1.639, 4.674, 22.05], [3.057, 9.937, 21.567], [1.858, 4.746, 19.916], [5.783, 9.929, 21.775], [8.639, 3.002, 19.427], [5.986, 8.135, 16.332], [3.008, 4.678, 23.523], [9.56, 2.922, 23.167], [0.523, 6.423, 21.767], [7.134, 4.715, 19.937], [8.263, 8.177, 23.54], [6.893, 4.677, 22.066], [0.205, 4.673, 23.585], [7.418, 5.824, 17.626], [3.056, 2.924, 21.566], [2.029, 9.42, 17.706], [3.009, 8.178, 23.518], [9.649, 8.115, 19.803], [8.674, 9.972, 19.393], [9.75, 4.751, 19.764], [9.557, 6.422, 23.166], [7.203, 9.938, 17.994], [8.262, 4.676, 23.54], [8.312, 9.934, 21.584], [8.969, 5.05, 16.196], [0.209, 1.174, 23.587], [4.29, 8.216, 19.708], [6.898, 1.178, 22.07], [6.154, 1.379, 16.102], [5.782, 2.927, 21.776], [6.893, 8.178, 22.067], [9.852, 6.47, 17.763], [5.615, 2.761, 13.714], [2.324, 6.876, 15.36], [7.1, 9.818, 14.915], [4.66, 10.267, 18.301], [1.981, 6.454, 17.898], [1.231, 3.423, 14.054], [6.219, 6.401, 15.885], [3.332, 0.84, 15.942], [9.045, 5.557, 11.882], [8.149, 3.492, 15.134], [6.452, 3.012, 15.364], [10.608, 1.223, 16.846], [1.796, 8.156, 19.941], [4.52, 10.081, 14.313], [4.68, 2.6, 18.397]]}, "run_times": ["melt and quench of 2 cells with the learned potential PET-MAD, 64 runs (159 atoms): 1,997 to 5,311 s each on 4 vCPUs (AMD EPYC, Intel Xeon).", "r²SCAN relaxation, 125 runs (159 atoms): 112 to 1,273 s each on 16 vCPUs (AMD EPYC, Intel Xeon).", "HSE06 single point, 4 runs (159 atoms): 459 to 720 s each on 16 vCPUs (AMD EPYC)."]}